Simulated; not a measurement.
{"formula": "LiCeOS", "space_group": "P4/nmm", "property": "band gap", "method": {"name": "HSE06, without phonons or spin–orbit coupling", "program": "dft", "known_error": "We have no test on such magnets, and in our tests on 44 magnetic insulators of 3d metals HSE06 missed the measured gap by 0.7 eV on average."}, "notes": ["Whether the gap is direct is judged in the zone of the magnetic cell, which is twice as large as the crystal's primitive cell and folds its bands.", "The remaining notes are on the crystal's structure and ground state.", "r²SCAN leaves the 4f electron of trivalent Ce at the Fermi level, which can make an insulator a metal. A partly filled 4f shell has several states in r²SCAN, and a calculation can end in one that is up to 0.1 eV per atom above the lowest.", "r²SCAN can choose the wrong magnetic order, or give one to a crystal that really has none."], "caution": "The crystal's structure or ground state is in some doubt; see the notes after the results.", "values": {"band_gap_eV": 2.9, "gap_type": "direct", "least_direct_gap_eV": 2.9}, "structure": {"origin_choice": 2, "cell": {"a": 3.976, "c": 8.689}, "sites": [["Li", "2a", 0.75, 0.25, 0], ["Ce", "2c", 0.25, 0.25, 0.3582], ["O", "2b", 0.75, 0.25, 0.5], ["S", "2c", 0.25, 0.25, 0.8362]], "relaxed_in": "r²SCAN", "starting_structure": "a calculated one from the Alexandria database"}, "ground_state": {"method": "r²SCAN", "program": "dft", "energy_above_hull_meV_per_atom": 10, "band_gap_eV": 0.6, "magnetic_order": "antiferromagnetic", "kind_of_order_is_decided_in_this_method": false}, "notes_on_the_results": {"notes": ["The remaining notes are on the crystal's structure and ground state.", "The magnetic order is undecided, since the states that were compared may fill their orbitals differently.", "In its magnetic order, a distortion shifts atoms by up to 0.02 Å, which is averaged out in the structure that is given."]}, "run_times": {"this_property": ["HSE06 single point with band energies (16 atoms, 36 k-points, bands at 5 k-points, spin-polarised): 38 min on 16 vCPUs (Intel Xeon)."]}}